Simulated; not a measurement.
{"formula": "LaIrBr", "space_group": "P-3m1", "property": "Mössbauer parameters", "of": {"nucleus": "193Ir"}, "method": {"name": "r²SCAN+rVV10", "program": "dft", "known_error": "These runs use's own PAW data, which differ from the ground state's."}, "notes": ["Spin–orbit coupling is left out, which can move the gradients at and beside Ir. In our tests it moved some heavy elements' by next to nothing, and Bi's in Bi₂Se₃ by over half."], "structure": {"cell": {"a": 4.343, "c": 10.591}, "sites": [["La", "2c", 0, 0, 0.1813], ["Ir", "2d", "1/3", "2/3", 0.0046], ["Br", "2d", "1/3", "2/3", 0.6417]], "relaxed_in": "r²SCAN+rVV10", "starting_structure": "a calculated one from the Alexandria database"}, "values": {"sites": {"Ir": {"isomer_shift_mm_per_s": 2.32, "quadrupole_splitting_mm_per_s": 2.55, "Vzz_1e21_V_per_m2": 16.5, "asymmetry": 0, "Vzz_axis": "along c"}}}, "ground_state": {"method": "r²SCAN+rVV10", "program": "dft", "energy_above_hull_meV_per_atom": 12, "magnetic_order": "none"}, "notes_on_the_results": {"notes": ["The parameters are for atoms at rest. Velocities are for the γ ray of 73 keV. The splitting has the sign of eQVzz, for the ground level's tabulated quadrupole moment Q of +751 mb (Stone, IAEA, INDC(NDS)-0833, 2021).", "By Löwdin's projections in the DFT code, Ir's d orbitals hold 8.03 electrons, and dxy + dx²−y² − (dxz + dyz)/2 − dz² is −0.33, with z along the axis of Vzz. These counts move charge from anions to cations, so they compare only between sites with like neighbours, and to about 0.03 electron. A positive imbalance makes Vzz more positive, but uneven p orbitals, which aren't counted, often outweigh it.", "The isomer shift is against Ir metal, from the density at the nucleus by a straight line that is fitted to the measured shifts of 7 sites. So few sites make the known error itself unsure, and five of them are complex ions, which we calculated in salts of our own choice.", "The remaining notes are on the crystal's structure and ground state.", "The crystal's relaxation began in space group C2/m with 6 atoms in the primitive cell, and ended within 0.03 Å of the higher symmetry of space group P-3m1."]}, "run_times": {"this_property": ["r²SCAN+rVV10 single point with electric field gradients (6 atoms, 2,420 k-points): 4.8 min on 4 vCPUs (Intel Xeon).", "r²SCAN+rVV10 single point with electric field gradients on a coarser k-mesh as a check (6 atoms, 1,125 k-points): 50 s on 4 vCPUs (Intel Xeon).", "r²SCAN+rVV10 single point (6 atoms, 576 k-points): 27 s on 16 vCPUs (Intel Xeon).", "Together these used 30 vCPU-minutes."]}}